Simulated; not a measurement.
{"formula": "Cd5TeS4", "space_group": "I-4m2", "property": "phonon spectrum", "method": {"name": "harmonic phonons by finite displacements in r²SCAN+rVV10", "program": "Our DFT code for the forces and phonopy 4.13 for the interpolation, with our own scripts for the force constants and sums", "known_error": "In our tests of r²SCAN, 11 of 136 crystals with a measured structure had an imaginary mode, and in 7 crystals whose lowest mode was at 20i to 73i cm⁻¹, VASP's lay within 9 cm⁻¹ of it."}, "notes": ["The force constants are from frozen waves at 4 distinct wavevectors, on a superlattice that is at least 8 Å across. One 10.5 Å across wasn't run, since it might have passed our limits on one calculation's memory, time or number of runs.", "The LO–TO splitting is from Born charges and ε∞ found by perturbation theory in our DFT code with r²SCAN.", "The optical frequencies at Γ are without the shift of the longitudinal modes.", "The dispersion's lines are in the reciprocal axes of the conventional cell, and run from Γ up to the wave that doubles the primitive cell. A point with * is interpolated, which is least sure for the lowest branches, and can make a real mode imaginary. At ζ = 0 the longitudinal modes have their shift for that direction. On a superlattice under 10 Å across, a low mode with * can be off by half or more, as one was in our test of HfVGe. Here the interpolation may well make the lowest modes too soft.", "Wavevectors q are in the reciprocal axes of the conventional cell.", "The values leave out spin–orbit coupling.", "The remaining notes are on the crystal's structure and ground state.", "Without spin–orbit coupling, a narrow gap in r²SCAN+rVV10 of a compound of Sb, Te, Hg or Tl can be too wide as well as too narrow.", "With spin–orbit coupling a gap in r²SCAN+rVV10 is usually too narrow, so it needn't be nearer the real one than the gap without."], "caution": "Some of these results are doubtful; see the notes after them.", "values": {"has_imaginary_modes": null, "highest_frequency_cm-1": 294, "optical_frequencies_at_gamma_cm-1": [28, 28, 41, 41, 48, 48, 54, 54, 73, 82, 130, 136, 149, 149, 169, 232, 236, 236, 247, 247, 262, 262, 275, 275, 278, 279, 280], "highest_longitudinal_frequency_at_gamma_cm-1": 287, "frequencies_at_zone_boundary_cm-1": {"q = (0, 0, 1)": [19, 19, 23, 23, 37, 38, 38, 43, 50, 50, 54, 54, 106, 114, 142, 149, 149, 176, 236, 236, 246, 246, 262, 262, 274, 274, 278, 279, 280, 280], "q = (1/2, 0, 1/2)": [25, 34, 34, 43, 45, 46, 47, 48, 58, 62, 115, 117, 122, 129, 132, 148, 160, 167, 245, 246, 247, 254, 257, 257, 257, 260, 284, 289, 294, 294], "q = (1/2, 1/2, 0)": [42, 42, 44, 51, 54, 57, 57, 59, 67, 68, 130, 136, 140, 146, 147, 157, 157, 160, 263, 265, 266, 267, 267, 268, 268, 276, 280, 284, 288, 289]}, "dispersion_cm-1": {"(ζ, 0, 0)": {"ζ = 0": [0, 0, 0, 28, 29, 41, 41, 48, 48, 54, 54, 73, 82, 130, 136, 149, 154, 169, 232, 236, 246, 247, 261, 262, 274, 275, 278, 279, 280, 287], "ζ = 1/2*": [25, 34, 36, 39, 45, 46, 47, 51, 56, 63, 115, 118, 122, 130, 131, 148, 160, 167, 245, 246, 246, 254, 257, 257, 257, 259, 284, 289, 294, 294], "ζ = 1": [19, 19, 23, 23, 37, 38, 38, 43, 50, 50, 54, 54, 106, 114, 142, 149, 149, 176, 236, 236, 246, 246, 262, 262, 274, 274, 278, 279, 280, 280]}, "(ζ, ζ, 0)": {"ζ = 0": [0, 0, 0, 28, 29, 41, 41, 48, 48, 54, 54, 73, 82, 130, 136, 149, 154, 169, 232, 236, 246, 247, 261, 262, 274, 275, 278, 279, 280, 287], "ζ = 1/4": [36, 39, 40, 43, 50, 51, 59, 60, 69, 72, 97, 109, 114, 129, 130, 156, 161, 161, 241, 245, 250, 256, 260, 266, 271, 276, 281, 289, 289, 294], "ζ = 1/2": [42, 42, 44, 51, 54, 57, 57, 59, 67, 68, 130, 136, 140, 146, 147, 157, 157, 160, 263, 265, 266, 267, 267, 268, 268, 276, 280, 284, 288, 289]}, "(0, 0, ζ)": {"ζ = 0": [0, 0, 0, 28, 28, 41, 41, 48, 48, 54, 54, 73, 82, 130, 136, 149, 149, 177, 236, 236, 247, 247, 262, 262, 275, 275, 278, 279, 280, 281], "ζ = 1/2*": [11, 11, 20, 27, 27, 39, 39, 50, 50, 54, 54, 59, 95, 123, 140, 149, 149, 177, 236, 236, 246, 246, 262, 262, 275, 275, 278, 279, 280, 281], "ζ = 1": [19, 19, 23, 23, 37, 38, 38, 43, 50, 50, 54, 54, 106, 114, 142, 149, 149, 176, 236, 236, 246, 246, 262, 262, 274, 274, 278, 279, 280, 280]}}, "density_of_states": {"bin_width_cm-1": 20, "percent_of_modes": [1, 9, 14, 9, 2, 4, 9, 6, 4, 0, 0, 1, 14, 13, 12], "percent_imaginary": 0.8}, "mean_frequency_cm-1": null, "zero_point_energy_meV_per_atom": null, "vibrational_entropy_J_per_K_mol_atoms": null, "isochoric_heat_capacity_J_per_K_mol_atoms": null}, "structure": {"cell": {"a": 4.256, "c": 29.538}, "sites": [["Cd", "2a", 0, 0, 0], ["Cd", "4e", 0, 0, 0.1896], ["Cd", "4e", 0, 0, 0.4056], ["Te", "2c", 0, 0.5, 0.25], ["S", "4f", 0, 0.5, 0.0472], ["S", "4f", 0, 0.5, 0.6418]], "relaxed_in": "r²SCAN+rVV10", "starting_structure": "a calculated one from the Materials Project"}, "ground_state": {"method": "r²SCAN+rVV10", "program": "our DFT code", "energy_above_hull_meV_per_atom": 23, "magnetic_order": "none"}, "notes_on_the_results": {"notes": ["It isn't settled whether any mode is imaginary. Although no mode is imaginary at the wavevectors that were calculated, the interpolation makes 0.8% of the modes between them imaginary, down to 20i cm⁻¹. Calculated directly at q = (1/4, 1/4, 0), where it gave 18i, the lowest mode is 36 cm⁻¹. The interpolation dips at q = (1/8, 0, 5/8) too, where there is no direct result.", "The zone's boundary is listed only where a wave doubles the cell. The softest mode there has 67% of its kinetic energy on Cd, 22% on Te and 11% on S, and moves the atoms mostly perpendicular to c. Te moves furthest.", "The sums over the modes don't count as values, since they need every mode to be real, which is in doubt. With every imaginary mode, which is 0.8% of all, taken as a real one of the same size, the sums over the zone give a mean frequency of 158 cm⁻¹, a zero-point energy of 29.4 meV per atom, and at 298 K an entropy of 39.4 and a heat capacity of 23.4 J/(K·mol of atoms). The lowest gap in the spectrum runs from 177 to 229 cm⁻¹.", "The remaining notes are on the crystal's structure and ground state.", "Learned potentials relaxed some other structures of this formula and put them higher, and DFT didn't calculate them, so one may still be lower."]}, "run_times": {"this_property": ["Our DFT code, r²SCAN+rVV10 single point, 2 runs (10 atoms): 35 s (200 k-points) and 53 s (240 k-points) on 4 vCPUs (AMD EPYC).", "Our DFT code, r²SCAN+rVV10 single point, 55 runs: from 16 s (10 atoms, 200 k-points) to 3.0 min (40 atoms, 60 k-points) on 16 vCPUs (AMD EPYC), summing to 52 min.", "Our DFT code, r²SCAN DFPT permittivity and Born charges with their ground state (10 atoms, 100 k-points, 675-point k-mesh for the density and further k-points of its own for the field's response): 73 s on 16 vCPUs (AMD EPYC).", "phonopy, phonon spectrum and thermal properties from given force constants (10 atoms): 2 s on 4 vCPUs (AMD EPYC).", "phonopy, phonon density of states from given force constants (10 atoms): 2 s on 4 vCPUs (AMD EPYC).", "phonopy, phonon dispersion from given force constants (10 atoms): 2 s on 4 vCPUs (AMD EPYC).", "Together these used 14 vCPU-hours."]}}